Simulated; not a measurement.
{"formula": "C3H4KN3OS3", "space_group": "P-1", "property": "surface energy and band edges", "of": {"face": "(0 1 1)", "termination": "H (out of HN), with S (out of HS) at 0.16 Å, H (out of HS) at 0.71 Å, N (out of HN) at 0.93 Å and C at 1.20 Å beneath it as cut"}, "method": {"name": "r²SCAN+rVV10 on a slab, with HSE06 for the band edges that are marked so", "program": "dft", "known_error": "In our tests on ten faces, ionisation energies were on average 0.4 eV off in HSE06 and 0.8 in r²SCAN, and up to 1.1 and 1.7 too low (MgO), and seven faces' affinities 0.3 and 0.4 eV off on average, and up to 0.9 and 1.2; the surface energy is untested."}, "notes": ["The cut isn't flat, but goes round some atoms.", "The cut breaks 4.2 K–S (3.25 to 3.58 Å) bonds per nm², besides 6.3 H···S (2.23 to 2.54 Å) hydrogen bonds, for the two new faces together.", "The slab is bare and stoichiometric. A learned potential (PET-OMat) chose its cut and starting positions, from which r²SCAN+rVV10 relaxed it, with its middle held. A reconstruction may have been missed.", "The remaining notes are on the crystal's structure and ground state.", "The gap in r²SCAN+rVV10 is typically 20 to 30% too narrow, by our tests."], "values": {"surface_energy_J_per_m2": 0.23, "ionisation_energy_eV": 5.86, "electron_affinity_eV": 3.36, "ionisation_energy_hse06_eV": 6.2, "electron_affinity_hse06_eV": 3.05, "gap_at_face_eV": 2.49, "tensile_surface_stress_averaged_over_directions_N_per_m": 0.2, "outer_atoms_move_out_from_slab_middle_A": {"H": 0.04}}, "structure": {"cell": {"a": 7.143, "b": 10.264, "c": 11.563, "alpha": 75.94, "beta": 81.53, "gamma": 88.87}, "sites": [["K", "2i", 0.2247, 0.3727, 0.4035], ["K", "2i", 0.2298, 0.5652, 0.0482], ["C", "2i", 0.0781, 0.2353, 0.0998], ["C", "2i", 0.1903, 0.0272, 0.0592], ["C", "2i", 0.2253, 0.027, 0.5206], ["C", "2i", 0.2599, 0.2396, 0.9164], ["C", "2i", 0.3266, 0.8146, 0.4825], ["C", "2i", 0.4056, 0.0252, 0.3381], ["O", "2i", 0.0563, 0.5906, 0.2891], ["O", "2i", 0.4793, 0.4132, 0.1694], ["N", "2i", 0.087, 0.098, 0.1301], ["N", "2i", 0.1626, 0.3059, 0.992], ["N", "2i", 0.2402, 0.8895, 0.5554], ["N", "2i", 0.2742, 0.1025, 0.9516], ["N", "2i", 0.3113, 0.0943, 0.412], ["N", "2i", 0.407, 0.8866, 0.3729], ["H", "2i", 0.0196, 0.0445, 0.2131], ["H", "2i", 0.0872, 0.682, 0.2891], ["H", "2i", 0.0748, 0.4044, 0.7261], ["H", "2i", 0.1759, 0.8385, 0.6397], ["H", "2i", 0.3503, 0.0519, 0.8934], ["H", "2i", 0.4301, 0.5397, 0.7996], ["H", "2i", 0.4802, 0.8342, 0.3156], ["H", "2i", 0.4943, 0.6832, 0.8074], ["S", "2i", 0.0433, 0.6865, 0.8004], ["S", "2i", 0.1036, 0.106, 0.6191], ["S", "2i", 0.2136, 0.8617, 0.1024], ["S", "2i", 0.3339, 0.6468, 0.5255], ["S", "2i", 0.3683, 0.3192, 0.7779], ["S", "2i", 0.4712, 0.8995, 0.7967]], "relaxed_in": "r²SCAN+rVV10", "starting_structure": "a measured one from the Crystallography Open Database", "slab": {"atoms": 180, "thickness_A": 25.5, "surface_cell": {"a": 7.14, "b": 13.47, "gamma": 96.4}}}, "ground_state": {"method": "r²SCAN+rVV10", "program": "dft", "energy_above_hull_meV_per_atom": 79, "magnetic_order": "none"}, "run_times": {"this_property": ["The learned potential PET-OMat, first guess at the structure, which DFT may not use (60 atoms): 35 s on 4 vCPUs (AMD EPYC).", "The learned potential PET-OMat, screening and relaxations of candidate slabs, 4 runs: from 6.3 min (at most 128 atoms, 1 face) to 22 min (at most 128 atoms, 9 faces) on 16 vCPUs, summing to 52 min.", "r²SCAN+rVV10 relaxation in a fixed cell, 7 runs (cell with vacuum): from 69 s (120 atoms, 4 k-points, 8 steps) to 3.4 min (120 atoms, 4 k-points, 10 steps) on 16 vCPUs (Intel Xeon), summing to 18 min.", "r²SCAN+rVV10 single point, 13 runs: from 15 s (60 atoms, 18 k-points) to 2.2 min (120 atoms, 4 k-points, cell with vacuum) on 16 vCPUs (Intel Xeon), summing to 10 min.", "r²SCAN+rVV10 single point with band energies, 5 runs: from 7 s (60 atoms, 12 k-points, bands at 1 k-point) to 2.7 min (180 atoms, 4 k-points, bands at 14 k-points, cell with vacuum) on 16 vCPUs, summing to 8.0 min.", "HSE06 single point with band energies (60 atoms, 12 k-points, bands at 1 k-point): 44 s on 32 vCPUs (Intel Xeon).", "HSE06 single point, 3 runs (120 atoms, 2 k-points, cell with vacuum): 2.4 to 3.7 min each on 16 vCPUs (Intel Xeon), summing to 8.5 min.", "Together these used 26 vCPU-hours.", "These runs were for 4 cuts of its faces together."]}}